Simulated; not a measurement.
{"formula": "CaCoAs", "space_group": "P4/nmm", "property": "Bader charges", "method": {"name": "r²SCAN, with Bader's analysis of the density", "program": "our DFT code", "known_error": "In our tests on over 100 crystals, our DFT code's and VASP's mean charges of an element differed by 0.01 e in the median, and by about 0.3 e at most, in perchlorates, where our DFT code's match a calculation with all the electrons."}, "notes": ["A Bader charge is not an oxidation state: in a salt it's usually smaller, and in an alloy it also counts how the atoms share the space.", "Our own script averages the atoms' charges, and gives any maximum of the density on a bond between two like atoms of a non-metal or metalloid to those atoms.", "The remaining notes are on the crystal's structure and ground state.", "r²SCAN puts the magnetic metals Cr, Fe and Co too low in energy beside many of their compounds, so one that has been made can seem unstable, most of all where that element is among its competing phases.", "r²SCAN's large moments can open a gap in a chalcogenide or pnictide of Fe, Co or Ni that is really a metal, as FeSe is, though a real gap may also be over twice as wide.", "r²SCAN can choose the wrong magnetic order, or give one to a crystal that really has none."], "caution": "The crystal's structure or ground state is in some doubt; see the notes after the results.", "structure": {"origin_choice": 2, "cell": {"a": 4.068, "c": 6.869}, "sites": [["Ca", "2c", 0.25, 0.25, 0.3206], ["Co", "2a", 0.75, 0.25, 0], ["As", "2c", 0.25, 0.25, 0.7935]], "relaxed_in": "r²SCAN", "starting_structure": "a calculated one from the Alexandria database"}, "values": {"mean_charges_e": {"Ca": 1.33, "Co": 0.08, "As": -1.41}, "mean_basin_volumes_Å3": {"Ca": 14.3, "Co": 13.5, "As": 29.1}}, "ground_state": {"method": "r²SCAN", "program": "our DFT code", "energy_above_hull_meV_per_atom": 163, "magnetic_order": "antiferromagnetic"}, "notes_on_the_results": {"notes": ["The remaining notes are on the crystal's structure and ground state.", "In its magnetic order, a distortion strains the crystal by up to 1.1% and shifts atoms by up to 0.04 Å, which is averaged out in the structure that is given."]}, "run_times": {"this_property": ["Our DFT code, r²SCAN single point with Bader charges (24 atoms, 216 k-points, spin-polarised): 1.9 min on 16 vCPUs (Intel Xeon)."]}}